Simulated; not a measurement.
{"compound": "Mo(C11H14)(CO)3", "formula": "C14H14MoO3", "g_per_mol": 326.2, "ligands_with_charges_guessed_from_their_bond_lengths": {"C11H14": "CC1Cc2ccccc2C1C, bound by 6 C in the start", "CO": "[C-]#[O+], bound by 1 C in the start"}, "crystal": "This packing is hypothetical. The start is the measured structure of Cr(C11H14)(CO)3 (at 173 K, Malisa V. Troutman et al., 1999, doi:10.1021/ja990535w; COD 4116396), with its Cr replaced by Mo. A real crystal of the compound, if there is one, may pack or join in another way, which would probably make it less volatile. As it's used here, it's in P2_12_12_1 and is made of molecules, with 4 C14H14MoO3 in a primitive cell.", "method": "Plane-wave PAW DFT in VASP 6.6.1, at 520 eV, without spin–orbit coupling. rev-vdW-DF2 relaxed the crystal, with its cell and in its starting symmetry unless a mode at Γ proved clearly unstable, and the free molecule. r²SCAN-D4, r²SCAN+rVV10 and, in all but the dearest crystals, PBE0-D4 are single points on those structures. The compound is taken to stay this crystal and to evaporate whole: melting, other crystal forms, the loss of a ligand and decomposition weren't calculated, so a value doesn't show that it can be sublimed. Each molecule is in a cube that keeps it over 9 Å from its images, with a dipole correction. The crystal's k-mesh is 2×2×1 for its energies, in a primitive cell of 7.4×9.9×18.2 Å, and repeats over at least 10.5 Å for its relaxation. PBE0's exact exchange is cut off at 7 Å in both phases. No larger or smaller molecule was tried in the vapour. Its vibrations weren't calculated, so it has no vapour pressure, and the crystal's stability is untested.", "known_errors": ["In a check against measurements, rev-vdW-DF2 met our marks for enthalpies and temperatures, but missed our mark for changes between like compounds. They're mostly halides, carbonyls, cyclopentadienyls and β-diketonates, with no amide or alkoxide. Some vibrations, single points and gases' shapes were redone after its first scores.", "On 69 measured crystals the enthalpy's mean error was 13% in rev-vdW-DF2, 13% in r²SCAN-D4, 19% in r²SCAN+rVV10 and 11% in PBE0-D4, with biases of +8%, +3%, +17% and +3%. Part of that is the measurements', as two of one compound differ by 13% on average, in the 39 that have several. In rev-vdW-DF2 the change between 92 like pairs was off by 14 kJ/mol (81% of its mean size), with the right sign in 40 of the 53 changes of 10 kJ/mol or more.", "On 29, the kelvins at which a measured pressure is reached were off by 8%, 12%, 8% and 12%, in that order of methods, and the pressures by a mean 1.0, 1.6, 1.0 and 1.7 powers of ten. For the 16 metal-organics, hypothetical packings included, log10 of the calculated pressure over the measured one averaged +1.2, +1.9, +0.1 and +2.4, and 9 M(acac)3's entropies of sublimation were 12 to 20% too high, which r²SCAN+rVV10's high enthalpies offset.", "Hypothetical packings were off by 24% in 25 enthalpies and 15% in 6 temperatures, in rev-vdW-DF2. The worst temperature, ZrBr4's, was off by -44%.", "A second DFT program, our DFT code, repeated 44 early crystals' static energies on the same structures. It differed by a mean 1.5% in r²SCAN+rVV10, but was always lower in rev-vdW-DF2: by 4 to 7% for compounds with carbon, and by up to 18% for halides.", "In small crystals, 680 eV (six tested) or finer grids (five) moved the static energies by 0.6% at most. Another 3 Å on the least vacuum and the mesh's least repeat (eleven) moved them by up to 0.3%, or 2% in SbI3. A larger cell for the vibrations moved six crystals' entropies by up to 1.6%, and their lowest optical modes by up to 7%, but in 39 whose first cell had forces of over 0.04 eV/Å it moved the entropy by up to 6%, and in 17 of those a low mode by 10 to 58%. ", "For a random 30 early molecules of over 35 atoms, a longer search of the gas's shapes, from another seed, gained at most 0.6 kJ/mol (0.3% of the static energy). "], "spin": {"net_unpaired_electrons": "0", "about": "No other spin of the crystal's own molecule was calculated."}, "sublimation": [{"change": "Mo(C11H14)(CO)3, crystal → Mo(C11H14)(CO)3, gas", "static_energy_kJ_per_mol": {"rev-vdW-DF2": 118.1, "r²SCAN-D4": 112.1, "r²SCAN+rVV10": 126.4, "PBE0-D4": 108.7, "range": "17.7 kJ/mol, 15% of their mean size"}, "enthalpy_at_298_K_kJ_per_mol_guessed_as_2RT_less": {"rev-vdW-DF2": 113.1, "r²SCAN-D4": 107.1, "r²SCAN+rVV10": 121.5, "PBE0-D4": 103.7, "range": "17.8 kJ/mol, 16% of their mean size"}}], "parts_of_the_first_static_energy_kJ_per_mol": {"parting_the_rigid_molecules_in_rev-vdW-DF2": 121.7, "their_relaxing_in_the_gas_in_rev-vdW-DF2": -3.7, "the_D4_term_of_r²SCAN-D4": 58.8, "the_D4_term_of_PBE0-D4": 96.0}, "in_rev-vdW-DF2": {"mean_bonds_Å": {"relaxed_crystal": {"Mo–C": 2.247}, "gas": {"Mo–C": 2.234}}, "crystal": {"density_g_per_cm3": 1.633, "short_contacts_between_molecules_Å": {"C···H": 2.65, "O···H": 2.39, "C···C": 3.43, "Mo···O": 4.17}, "space_group": "P2_12_12_1", "hall_symbol": "P 2ac 2ab", "cell_Å_and_degrees": [7.39, 9.883, 18.171, 90.0, 90.0, 90.0], "fractional_sites": "Mo 0.2523 0.4870 0.0241; O 0.6552 0.4723 0.9711; O 0.1943 0.7594 0.9396; O 0.1413 0.3381 0.8790; C 0.5029 0.4803 0.9897; C 0.2194 0.6563 0.9704; C 0.1840 0.3952 0.9334; C 0.3171 0.9141 0.2023; C 0.9775 0.7512 0.2181; C 0.3957 0.6614 0.1857; C 0.2917 0.7863 0.1566; C 0.0927 0.7364 0.1482; C 0.2185 0.3133 0.1144; C 0.0434 0.3578 0.0927; C 0.3450 0.4079 0.1425; C 0.9897 0.4946 0.1019; C 0.2929 0.5447 0.1530; C 0.1174 0.5879 0.1308; H 0.4604 0.9452 0.2022; H 0.2748 0.8989 0.2600; H 0.2377 0.9988 0.1796; H 0.9559 0.8587 0.2316; H 0.8437 0.7041 0.2103; H 0.0427 0.7023 0.2658; H 0.5398 0.6626 0.1705; H 0.3874 0.6556 0.2464; H 0.3418 0.8064 0.1003; H 0.0249 0.7898 0.1027; H 0.2580 0.2081 0.1064; H 0.9490 0.2856 0.0683; H 0.4811 0.3739 0.1566; H 0.8560 0.5283 0.0842"}, "gas": {"Mo(C11H14)(CO)3": {"search": "The learned potential OrbMol-v2 relaxed 32 shaken starts, with any groups turned, and no other isomer tried. DFT relaxed the shape that it has in the crystal's start, and the potential's lowest. They ended within 0.3 kJ/mol. One ring was then turned halfway to its next atom and it was relaxed again, which gained under 0.3 kJ/mol, if anything.", "ligand_atoms_at_bonding_distance": "Mo has 9 C", "dipole_D": 7.05, "structure_Å": "Mo 0.645 -0.413 -0.460; O 2.740 -0.681 1.860; O 1.554 2.572 -0.775; O 2.879 -1.286 -2.490; C 1.982 -0.576 0.973; C 1.253 1.444 -0.671; C 2.060 -0.951 -1.724; C -2.169 2.487 2.969; C -3.569 1.726 0.415; C -1.458 0.097 2.302; C -1.468 1.603 1.946; C -2.036 1.657 0.494; C -0.764 -2.306 -0.694; C -1.079 -1.385 -1.740; C -0.821 -1.889 0.657; C -1.491 -0.066 -1.443; C -1.251 -0.566 0.966; C -1.561 0.341 -0.078; H -1.663 2.421 3.945; H -3.218 2.188 3.118; H -2.156 3.544 2.660; H -3.944 2.677 0.821; H -3.906 1.650 -0.630; H -4.040 0.903 0.976; H -0.686 -0.162 3.043; H -2.434 -0.213 2.724; H -0.411 1.916 1.872; H -1.610 2.513 -0.057; H -0.439 -3.316 -0.941; H -0.994 -1.704 -2.779; H -0.546 -2.581 1.454; H -1.726 0.634 -2.246"}}}, "run_times": ["r²SCAN single point on a molecule, to choose its spin, in VASP (32 atoms): 80 s on 16 vCPUs (AMD EPYC).", "rev-vdW-DF2 relaxation of a crystal and its cell in VASP (128 atoms): 1,891 s on 16 vCPUs (AMD EPYC).", "single points on a crystal, up to r²SCAN+rVV10, in VASP (128 atoms): 684 s on 16 vCPUs (AMD EPYC).", "single points on a crystal, up to PBE0, in VASP (128 atoms): 1,657 s on 16 vCPUs (AMD EPYC).", "rev-vdW-DF2 single point on a molecule in its crystal's shape, in VASP (32 atoms): 163 s on 16 vCPUs (AMD EPYC).", "a search of a molecule's shapes, with the learned potential OrbMol-v2 (32 atoms): 79 s on 8 vCPUs (Intel Xeon).", "rev-vdW-DF2 relaxation of a molecule in VASP, 3 runs (32 atoms): 1,849 to 2,772 s each on 16 vCPUs (AMD EPYC).", "single points on a molecule, up to r²SCAN+rVV10, in VASP (32 atoms): 438 s on 16 vCPUs (AMD EPYC).", "single points on a molecule, up to PBE0, in VASP (32 atoms): 344 s on 16 vCPUs (Intel Xeon)."]}